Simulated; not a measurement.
{"formula": "Na2MgHfSe4", "space_group": "P2/m", "property": "electric field gradients and quadrupole couplings", "method": {"name": "r²SCAN", "program": "dft", "known_error": "In our tests on 74 crystals, 83 quadrupole couplings of various elements lay typically 10% from the measured ones, and within 25% four times in five, though small ones can be far off."}, "notes": ["The gradients are for atoms at rest. Vzz is the tensor's principal value of largest size. A coupling is the size of eQVzz/h, for the isotope's tabulated quadrupole moment Q (Stone, IAEA, INDC(NDS)-0833, 2021). A site's number counts its element's sites in the structure's order.", "Spin–orbit coupling is left out, which can move the gradients at and beside Hf. In our tests it moved some heavy elements' by next to nothing, and Bi's in Bi₂Se₃ by over half.", "The remaining notes are on the crystal's structure and ground state.", "The gap in r²SCAN is typically 20 to 30% too narrow, by our tests.", "With spin–orbit coupling a gap in r²SCAN is usually too narrow, so it needn't be nearer the real one than the gap without."], "values": {"sites": {"Na1": {"Vzz_1e21_V_per_m2": -0.25, "asymmetry": 0.53, "Vzz_axis": "at 66° to its shortest bond (to Se)", "isotope": "23Na", "quadrupole_coupling_size_MHz": 0.624, "highest_NQR_line_MHz": 0.327}, "Na2": {"Vzz_1e21_V_per_m2": -0.28, "asymmetry": 0.19, "Vzz_axis": "at 55° to its shortest bond (to Se)", "isotope": "23Na", "quadrupole_coupling_size_MHz": 0.715, "highest_NQR_line_MHz": 0.359}, "Mg": {"Vzz_1e21_V_per_m2": 0.6, "asymmetry": 0.02, "isotope": "25Mg", "quadrupole_coupling_size_MHz": 2.91, "highest_NQR_line_MHz": 0.873}, "Hf": {"Vzz_1e21_V_per_m2": -12.0, "asymmetry": 0.04, "isotope": "177Hf", "quadrupole_coupling_size_MHz": 978, "highest_NQR_line_MHz": 209}, "Se1": {"Vzz_1e21_V_per_m2": 2.43, "asymmetry": 0.5}, "Se2": {"Vzz_1e21_V_per_m2": -6.86, "asymmetry": 0.35}}}, "structure": {"cell": {"a": 6.803, "b": 3.915, "c": 7.227, "beta": 108.13}, "sites": [["Na", "1a", 0, 0, 0], ["Na", "1e", 0.5, 0.5, 0], ["Mg", "1f", 0, 0.5, 0.5], ["Hf", "1g", 0.5, 0, 0.5], ["Se", "2m", 0.2457, 0, 0.7159], ["Se", "2n", 0.2671, 0.5, 0.279]], "relaxed_in": "r²SCAN", "starting_structure": "a calculated one from the Alexandria database"}, "ground_state": {"method": "r²SCAN", "program": "dft", "energy_above_hull_meV_per_atom": 10, "magnetic_order": "none"}, "run_times": {"this_property": ["r²SCAN single point with electric field gradients (8 atoms, 200 k-points): 21 s on 4 vCPUs (Intel Xeon)."]}}